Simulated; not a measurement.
{"formula": "Tl3InSe2", "space_group": "C2/m", "property": "electric field gradients and quadrupole couplings", "method": {"name": "r²SCAN+rVV10", "program": "dft", "known_error": "In our tests on 74 crystals, 83 quadrupole couplings of various elements lay typically 10% from the measured ones, and within 25% four times in five, though small ones can be far off."}, "notes": ["The gradients are for atoms at rest. Vzz is the tensor's principal value of largest size. A coupling is the size of eQVzz/h, for the isotope's tabulated quadrupole moment Q (Stone, IAEA, INDC(NDS)-0833, 2021). A site's number counts its element's sites in the structure's order.", "Spin–orbit coupling is left out, which can move the gradients at and beside Tl and In. In our tests it moved some heavy elements' by next to nothing, and Bi's in Bi₂Se₃ by over half.", "We haven't compared a gradient at Tl1, Tl2 and Tl3 with measurement, so the known error doesn't cover it."], "caution": "Some of these results are doubtful; see the notes after them.", "structure": {"cell": {"a": 17.263, "b": 4.138, "c": 12.759, "beta": 125.71}, "sites": [["Tl", "4i", 0.0628, 0, 0.1839], ["Tl", "4i", 0.1929, 0, 0.5979], ["Tl", "4i", 0.3332, 0, 0.9468], ["In", "4i", 0.4384, 0, 0.3377], ["Se", "4i", 0.1287, 0, 0.8543], ["Se", "4i", 0.3809, 0, 0.6151]], "relaxed_in": "r²SCAN+rVV10", "starting_structure": "a calculated one from the Alexandria database"}, "values": {"sites": {"Tl1": {"Vzz_1e21_V_per_m2": -12.4, "asymmetry": 0.74}, "Tl2": {"Vzz_1e21_V_per_m2": -6.98, "asymmetry": 0.85}, "Tl3": {"Vzz_1e21_V_per_m2": -9.82, "asymmetry": 0.21}, "In": {"Vzz_1e21_V_per_m2": -7.65, "asymmetry": 0.66, "Vzz_axis": "at 40° to its shortest bond (to Se)", "isotope": "115In", "quadrupole_coupling_size_MHz": 143, "highest_NQR_line_MHz": 23.0}, "Se1": {"Vzz_1e21_V_per_m2": -2.99, "asymmetry": 0.39}, "Se2": {"Vzz_1e21_V_per_m2": 2.6, "asymmetry": 0.54}}}, "ground_state": {"method": "r²SCAN+rVV10", "program": "dft", "energy_above_hull_meV_per_atom": 54, "magnetic_order": "none"}, "notes_on_the_results": {"notes": ["By Löwdin's projections, In's p orbital along the axis of Vzz holds 0.54 electrons, and the two across it 0.42 each on average. These counts move charge from anions to cations, so they compare only between sites with like neighbours, and to about 0.03 electron. In our tests an imbalance of under 0.2 electron followed the gradient poorly.", "At Tl1, Tl2, Tl3, Se1 and Se2, a coarser mesh of k-points may change the gradient by up to a quarter, or by 0.04 × 10²¹ V/m² where it is small.", "Where the asymmetry is near 1, Vzz's sign and axis say little."]}, "run_times": {"this_property": ["r²SCAN+rVV10 single point with electric field gradients, 2 runs (12 atoms): 20 s (240 k-points) and 52 s (540 k-points) on 16 vCPUs (Intel Xeon).", "r²SCAN+rVV10 single point (12 atoms, 240 k-points): 26 s on 16 vCPUs (Intel Xeon).", "Together these used 26 vCPU-minutes."]}}